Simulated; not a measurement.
{"property": "adsorption energy", "adsorbate": "iPrNH2", "adsorbate_name": "isopropylamine", "adsorbate_formula": "C3H9N", "surface": "α-cristobalite SiO₂(101) with 4.9 single silanols per nm²", "series": ["Adsorption of ammonia and the primary amines, RNH2, on α-cristobalite SiO₂(101) with 4.9 single silanols per nm², changing the group R", "Adsorption of iPrNH2 on the metals, nitrides and oxides that meet in selective deposition, changing the surface"], "definition": "The energy of the slab with one adsorbate, less those of the relaxed clean slab and the free adsorbate, so that a negative one means binding. It has no zero-point, thermal or spin–orbit term.", "method": "Plane-wave PAW DFT, with a dipole correction and Gaussian smearing of 0.01 eV, extrapolated to none. r²SCAN+rVV10 relaxed the slabs at a cutoff of 570 eV with the Γ point. rev-vdW-DF2, RPBE-D3, HSE06-D3 and ωB97M-V are self-consistent single points on those structures, at 510 eV (570 for ωB97M-V). D3 is the dftd3 library's, with zero damping for RPBE and Becke–Johnson damping for HSE06. The free adsorbate is in a box, at Γ, relaxed from a conformer that the learned potential OrbMol chose. The DFT code's cutoffs are the middle of a smooth edge, and its single points have its search for lower electronic states. The slab's runs have no spin, and that with the adsorbate was tested for a magnetic state.", "slab": "The slab was cut from the bulk crystal, with two sheets of tetrahedra. Its lowest layers are held at the bulk's places, and their cut bonds are capped with H. Its top was annealed with the learned potential PET-MAD-S 1.6, and r²SCAN+rVV10 then chose among several forms. Its cell has 64 O, 32 Si and 16 H, and one adsorbate on one side, which is 0.61 per nm².", "search": "The learned potential PET-MAD with D3 and another learned potential proposed poses from 240 starts and 48 further moves. DFT took a few steps in 10 trials, and went on to relax 4. The search was for the whole molecule, and didn't look for its reactions, whose products may lie much lower. Starts were put in contact, so a barrier may lie between the gas and a structure here.", "known_errors": "Against 14 measured energies of small molecules on hydroxylated silica, r²SCAN+rVV10 failed our check. It missed them by 0.51 eV on average (95% of their mean), mostly binding too strongly, and changes between like cases by 0.30 eV (326%). The other methods' errors in the energies were 83% in rev-vdW-DF2, 78% in RPBE-D3, 101% in HSE06-D3 and 93% in ωB97M-V. All but one of those cases set a powder against the best site of a small patch of glass, which has deep hollows and strained Si. They leave out additions across a Si–O bond, by a rule made after the first results. On quartz, the one crystal, r²SCAN+rVV10's error was 5%. In 76 adsorptions of molecules on silicon and, less often, its oxide and nitride, mostly weak ones, the mean differences from our values corrected to CCSD(T) were 8% (0.05 eV) for r²SCAN+rVV10, 10% for rev-vdW-DF2, 12% for ωB97M-V, 15% for RPBE-D3 and 17% for HSE06-D3. In 70 random cases, two searches that were at least as thorough as this one differed by over 0.05 eV in five (by up to 1.2 eV, or about 50%), and in a sixth only one of them found a minimum with the molecule whole. So a lower structure is missed in a few per cent or more. In 25 cases, 1.3 to 2 times the area moved the energy by 0.02 eV on average (1%), and 0.19 at most. In 27 cases on nine crystalline faces, a slab half as thick again moved it by 0.01 eV on average (1%) and 0.08 at most, but on rutile TiO₂(110) the thickness moved it by up to 0.3 eV (12%).", "adsorption_energy_eV": {"r²SCAN+rVV10": -1.01, "rev-vdW-DF2": -0.97, "RPBE-D3": -0.97, "HSE06-D3": -1.01, "ωB97M-V": -0.94}, "agreement": "The 5 functionals agree on the sign. They span 0.07 eV, or 7% of r²SCAN+rVV10's value.", "log10_of_the_desorption_rate_per_s": {"about": "Only an estimate, which takes the binding energy for the barrier. Its prefactor of 1e16 per second is assumed, and could be off by two or three powers of ten. Each 0.1 eV of error in the energy is about another, and r²SCAN+rVV10 mostly binds too strongly, so the true rate is probably higher, and may lie outside the range. A reaction may come first.", "150 °C": {"r²SCAN+rVV10": 4, "range_over_the_functionals": [4, 5]}, "300 °C": {"r²SCAN+rVV10": 7, "range_over_the_functionals": [7, 8]}}, "in_r²SCAN+rVV10": {"geometry": {"about": "A bond here is a distance within 0.4 Å of the sum of two covalent radii, or 0.3 Å with H.", "binding": "No atom of it is within bonding distance of the surface. It accepts 1 hydrogen bond.", "hydrogen_bonds_ang": [{"surface O–H···N": 1.54}], "height_of_its_lowest_C_over_the_outermost_O_ang": 1.19, "its_most_changed_bonds_free_and_adsorbed_ang": {"C–N": [[1.467, 1.485]]}, "largest_move_in_the_slab_but_for_H_ang": {"O": 0.27}, "shortest_distance_to_its_periodic_images_ang": 9.18}, "parts_of_the_energy_eV": {"straining_the_slab": 0.38, "straining_the_adsorbate": 0.03, "joining_the_two_in_those_shapes": -1.42}, "rVV10's_term_within_the_whole_eV": -0.26, "bader_charges_e": {"net_on_the_adsorbate's_atoms": 0.11, "at_its_closest_bonds_before_and_after": {"surface H (which had bonds to 1 O)": [0.62, 0.63], "adsorbate N (which had bonds to 1 C and 2 H)": [-1.04, -1.07]}}, "dipole_of_the_free_adsorbate_debye": 1.24, "shift_of_the_vacuum_level_on_adsorption_eV": -0.36, "other_relaxed_structures": [{"binding": "No atom of it is within bonding distance of the surface. It donates 1 hydrogen bond and accepts 1 hydrogen bond.", "energy_from_the_same_zero_eV": -0.95}], "structure": {"about": "In Å, from the slab's nearest atom, with z along the outward normal.", "cell_ang": [[12.857, 0.0, 0.0], [-2.052, 12.692, 0.0], [0.0, 0.0, 29.0]], "adsorbate": ["C 3.66 0.16 1.24", "C 2.35 0.61 0.60", "C 1.91 1.97 1.10", "N 1.25 -0.37 0.82", "H 3.96 -0.82 0.89", "H 4.46 0.87 0.99", "H 3.56 0.13 2.33", "H 2.49 0.66 -0.49", "H 2.67 2.72 0.85", "H 1.80 1.96 2.19", "H 0.97 2.28 0.65", "H 1.05 -0.42 1.81", "H 1.57 -1.30 0.54"], "nearest_atoms_of_the_slab": ["H 0.00 0.00 0.00", "O 2.97 -2.79 -0.54", "O -0.84 0.22 -0.60", "O 0.63 2.04 -1.95", "O 3.15 2.23 -2.61", "O 1.77 -1.29 -2.37", "H 2.69 -3.71 -0.49", "O 4.36 -1.10 -1.95", "H -0.87 -2.17 -0.81", "O 4.94 3.27 -0.93", "Si 3.12 -2.13 -2.01", "O -0.64 -3.10 -0.92", "H 5.86 3.26 -0.62", "Si 1.68 2.83 -2.88", "Si -0.62 1.00 -2.00", "Si 4.71 2.60 -2.40", "O 5.54 1.23 -2.52", "O 1.79 4.40 -2.49"]}}, "orbital_levels_from_the_vacuum_eV": {"about": "A thin slab's edges differ from a thick crystal's, and may be those of either face. An empty level within 1.2 eV of the vacuum is left out.", "r²SCAN+rVV10": {"clean_slab_over_the_whole_zone": {"highest_filled": -8.31, "lowest_empty": -1.59}, "free_adsorbate": {"highest_filled": -5.72}, "with_the_adsorbate_on_the_mesh": {"highest_filled": -6.88, "lowest_empty": -1.25, "shares_of_those_on_the_adsorbate": [0.73, 0.07]}}, "HSE06": {"clean_slab_over_the_whole_zone": {"highest_filled": -9.17, "lowest_empty": -1.4}, "free_adsorbate": {"highest_filled": -6.52}, "with_the_adsorbate_on_the_mesh": {"highest_filled": -7.63, "shares_of_those_on_the_adsorbate": [0.74]}}}, "runs_below": "They are those on the slab with its adsorbate, and any that ran out of memory. The references' had like inputs, and are left out with their warnings. The first steps were stopped after six on purpose, which the DFT code can call a failure.", "run_times": ["relaxations with a learned potential, and not DFT (125 atoms): 45 s on one shared H100.", "search for poses with the learned potential PET-MAD-S 1.6.0 and D3 (125 atoms): 1,882 s on 16 vCPUs (AMD EPYC).", "r²SCAN+rVV10 first steps from several poses in the DFT code, 3 runs (125 atoms): 232 to 433 s each on 8 vCPUs (AMD EPYC).", "r²SCAN+rVV10 relaxation, 4 runs (125 atoms): 130 to 154 s each on 8 vCPUs (AMD EPYC).", "r²SCAN+rVV10 single point, 2 runs (125 atoms): 153 to 231 s each on 8 vCPUs (AMD EPYC, Intel Xeon).", "rev-vdW-DF2 and RPBE single points (125 atoms): 60 s on 8 vCPUs (AMD EPYC).", "HSE06 single point (125 atoms): 15 s on one H200.", "ωB97M-V single point (125 atoms): 19 s on one H200."]}